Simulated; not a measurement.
{"series": "Scattering at CuAl(001), ending in Al that lies 0.22 Å above the next layer, of Al (cut 1), under a thin layer or a sheet", "what_changes": "the layer", "about": "These values are gathered from the members' own records, and the series may have further members that aren't given here. A pair of members is compared in the methods that have both. The methods disagree on it if two put it in opposite orders, each by more than any stated margin, and it's otherwise too close to tell if one is within that margin. Signs are counted likewise. A percentage is null where the mean size is within the margin. Agreement between methods doesn't show that they're right.", "quantities": [{"quantity": "drift_lost", "methods_and_checks": ["Plane-wave PAW DFT in the DFT code gave the probabilities with which the face reflects each Bloch state at the Fermi level of a half-infinite crystal into each other one. Boltzmann's equation then gave what that costs a current along the face, with the crystal's own band velocities and one mean free path for all states. Nothing is fitted. Structures were relaxed in r²SCAN (with rVV10 under a sheet), in cells about 1 nm wide, but for steps and ordered layers. A learned potential first relaxed any defects and roughness, and annealed or melted any cover that was laid at random, which may have ordered. All methods share those structures. Faces and their endings were chosen by their geometry, and not by their energies. drift_lost is 0 for a face that keeps every electron's velocity along it, and 1 for a diffuse one, and it passes 1 where electrons are turned back. One minus it is the specularity that gives a thick film the same resistivity under Fuchs' boundary condition on this crystal's own Fermi surface. That isn't the one that the free-electron formula would fit, nor the share that keeps its wavevector. The added resistivity times the thickness is for one such face on a film that is much thicker than the mean free path, and doesn't depend on that path. Both are means over the current's directions in the face, unless one is named. A point defect's cross-section is the rise in drift_lost over the flat bare face's, times the area for each defect. The atoms are frozen. Left out are roughness on scales beyond the cell, any conduction by surface states or by a covering layer itself, collisions while an electron lingers at the face, and a thin film's own quantised bands. This method missed its lab check. The main method differed from 14 measured rises in resistivity of thin single-crystal films, of 6 elemental metals, by a factor of 1.8 on average (all too low), with a guessed roughness or cover and the other face diffuse. In the one magnet it was over fourfold too low. It differed from 12 measured effects of covering or roughening a face by a factor of 2.0 on average, and on differences between one metal's covers did hardly better than predicting none. Nearly all of those measurements are from one laboratory. No compound has a firm check. Earlier calculations of scattering at faces missed too. For adsorbates in eight small cells, a cutoff of 570 eV, a thicker slab and a denser self-consistent mesh each moved drift_lost by at most 1.5%, four times the summed k-points by at most 3% (but one bare face's by 7%), and a deeper and finer relaxation by at most 6%. Cells 1.5 times as wide moved it by at most 3% for four rough faces and by +13% for an oxidised one, and raised four lone adsorbates' cross-sections by 0 to 23%. A smearing of 0.2 eV can itself change a face's reflections. Quantum wave packets, in tight-binding models fitted to DFT, were run on wide unrelaxed films 4 to 10 nm thick, with a lifetime of 15 fs. Their rise over the bulk's resistivity was the following multiple of this model's for the same finite film: 1.07 to 1.4 for rough Cu(111) and Cu(100), 1.4 to 1.6 for rough Rh(111), 1.6 to 2.4 for rough Mo(100), 0.8 to 0.9 for flat Cu(111), 1.2 to 1.3 for flat Rh(111), and 1.6 to 1.9 for flat Mo(100). On flat Cu(100) they gave a rise of 2 to 4%, where this model gives under 0.5%."], "members": [{"member": "flat and bare", "note": "In this cell the flat bare face is reconstructed, with its outermost atoms 0.42 Å rms off the crystal's period. It may differ in another cell or when warm.", "r²SCAN": 0.568, "PBEsol": 0.559, "LAK": 0.572}, {"member": "a thin quenched layer of Al2O3", "note": "In this cell the flat bare face is reconstructed, with its outermost atoms 0.42 Å rms off the crystal's period. It may differ in another cell or when warm. Its two samples' drift_lost differs by 0.10.", "r²SCAN": 0.779, "PBEsol": 0.775, "LAK": 0.775}, {"member": "a thin quenched layer of SiO2", "note": "In this cell the flat bare face is reconstructed, with its outermost atoms 0.42 Å rms off the crystal's period. It may differ in another cell or when warm.", "r²SCAN": 0.821, "PBEsol": 0.819, "LAK": 0.815}, {"member": "a thin quenched layer of TiN", "note": "In this cell the flat bare face is reconstructed, with its outermost atoms 0.42 Å rms off the crystal's period. It may differ in another cell or when warm. So thin a layer of TiN can crystallise as it cools, and its scattering then hangs on how its count of atoms fits the cell. Here each sample formed planes, of 1+27+36 atoms. Sample 1 of the layer is at least partly crystalline: in its most ordered slice of 16 heavy atoms, the strongest Bragg peak off the normal is 1.00 of the way from that of random places to a lattice's. Sample 2 of the layer is at least partly crystalline: in its most ordered slice of 16 heavy atoms, the strongest Bragg peak off the normal is 0.99 of the way from that of random places to a lattice's.", "r²SCAN": 0.813, "PBEsol": 0.813, "LAK": 0.808}], "agreement": {"margin": 0.02, "all methods": {"on_each_member's_sign": {"agree": 4, "disagree": 0}, "on_each_pair's_order": {"agree": 5, "disagree": 0, "too_close_to_tell": 1}}, "PBEsol against r²SCAN": {"on_each_member's_sign": {"agree": 4, "disagree": 0}, "on_each_pair's_order": {"agree": 5, "disagree": 0, "too_close_to_tell": 1}, "mean_difference": -0.00375, "mean_absolute_difference_as_percent_of_the_mean_size": 0.5, "mean_absolute_difference_in_changes_between_members_as_percent_of_their_mean_size": 3.7}, "LAK against r²SCAN": {"on_each_member's_sign": {"agree": 4, "disagree": 0}, "on_each_pair's_order": {"agree": 5, "disagree": 0, "too_close_to_tell": 1}, "mean_difference": -0.00275, "mean_absolute_difference_as_percent_of_the_mean_size": 0.6, "mean_absolute_difference_in_changes_between_members_as_percent_of_their_mean_size": 3.9}}}]}